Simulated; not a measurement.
{"formula": "Na5AgP2", "space_group": "P6_3/mmc", "property": "effective masses", "method": {"name": "r²SCAN without spin–orbit coupling or phonons, as the bare bands' conductivity masses, averaged over each edge's carriers at 300 K", "program": "The DFT code and BoltzTraP2 26.3.1", "known_error": "In our tests against HSE06 with spin–orbit coupling, r²SCAN's mean masses were 8% off for the electrons of 12 semiconductors and 13% off for the holes of nine, which were mostly too light."}, "notes": ["A carrier's mass is the harmonic mean over directions.", "The distance to the next band is the least at one k-point, among the states within 0.1 eV of the edge.", "Spin–orbit coupling splits a degenerate valence top, and can make the holes' density-of-states mass lighter."], "caution": "Some of these results are doubtful; see the notes after them.", "values": {"electron_mass_mₑ": 0.46, "electron_masses_by_direction_mₑ": {"in the ab plane": 0.56, "along c": 0.34}, "electron_density_of_states_mass_mₑ": 1.0, "effective_density_of_conduction_states_at_300_K_per_cm3": 2.6e+19, "conduction_bottom_at": "M", "distance_to_the_next_conduction_band_eV": 0.27, "hole_mass_mₑ": 1.9, "hole_masses_by_direction_mₑ": {"in the ab plane": 1.8, "along c": 1.9}, "hole_density_of_states_mass_mₑ": 3.3, "effective_density_of_valence_states_at_300_K_per_cm3": 1.5e+20, "valence_top_at": "Γ", "distance_to_the_next_valence_band_eV": 0.0}, "structure": {"cell": {"a": 4.991, "c": 17.42}, "sites": [["Na", "2c", "1/3", "2/3", 0.25], ["Na", "4e", 0, 0, 0.1337], ["Na", "4f", "1/3", "2/3", 0.0511], ["Ag", "2d", "1/3", "2/3", 0.75], ["P", "4f", "1/3", "2/3", 0.6136]], "relaxed_in": "r²SCAN", "starting_structure": "a calculated one from the Alexandria database"}, "ground_state": {"method": "r²SCAN", "program": "dft", "energy_above_hull_meV_per_atom": 19, "magnetic_order": "none"}, "notes_on_the_results": {"notes": ["Two bands meet at the valence top, to within 5 meV.", "HSE06 puts the conduction bottom at Γ, so the electrons' masses may differ from these.", "The remaining notes are on the crystal's structure and ground state.", "At its size, the gap in r²SCAN is typically 20 to 40% too narrow, by our tests, and can be under half the real one."]}, "run_times": {"this_property": ["r²SCAN single point with band energies, 2 runs (16 atoms, 98 k-points): 14 s (bands at 16 k-points) and 19 s (bands at 24 k-points) on 4 vCPUs (Intel Xeon).", "r²SCAN single point with band energies, 4 runs (16 atoms, 98 k-points): from 9 s (bands at 133 k-points) to 24 s (bands at 320 k-points) on 16 vCPUs (AMD EPYC), summing to 66 s.", "BoltzTraP2, band interpolation and Boltzmann transport (16 atoms, 6 bands, 375 irreducible k-points): 15 s on 4 vCPUs (AMD EPYC).", "Together these used 21 vCPU-minutes."]}}